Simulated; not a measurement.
{"formula": "Ag2CdSnTe3S", "space_group": "Cm", "property": "phonon spectrum", "method": {"name": "harmonic phonons by finite displacements in r²SCAN+rVV10", "program": "The DFT code for the forces and phonopy 4.13 for the interpolation, with our own scripts for the force constants and sums", "known_error": "In our tests of r²SCAN on insulators without moments, the highest optical frequency at Γ, without any longitudinal shift, was typically 1.3% from the measured one (91 crystals) and the entropy at 298 K 1.2% (62), with nine in ten within about 6 and 4%, but one soft polar mode was 30% too low."}, "notes": ["The force constants are from frozen waves at 6 distinct wavevectors, on a superlattice that is at least 12 Å across. The softest waves were calculated again with more k-points.", "The band gap in r²SCAN+rVV10 is too small for Born charges, so the LO–TO splitting is left out near Γ, and the top of each band of modes may be too low. So may the highest frequency, and any gap between the bands may be too wide or not be real.", "The sums over the modes are given whether or not the crystal survives to each temperature, and leave out anharmonicity and thermal expansion.", "An instability between the calculated wavevectors could be missed, as could a weak one to a uniform strain.", "The Debye temperature is that of a Debye spectrum with the same mean frequency, and can lie far from the usual one, which rests on the sound waves.", "The dispersion's lines are in the reciprocal axes of the conventional cell, and run from Γ up to the wave that doubles the primitive cell. A point with * is interpolated, which is least sure for the lowest branches, and can make a real mode imaginary. Without the LO–TO splitting, its longitudinal modes may be too low at ζ = 0, and any interpolated point is less sure.", "Wavevectors q are in the reciprocal axes of the conventional cell. After ≡ comes the shortest equivalent one.", "The values leave out spin–orbit coupling.", "The remaining notes are on the crystal's structure and ground state.", "The ground state's two gaps alone don't show whether spin–orbit coupling has inverted the bands.", "r²SCAN+rVV10 puts Cu's and Ag's filled d levels too high, so such a compound's gap is typically 0.6 to 1.1 eV too narrow, and can close."], "caution": "Some of these results are doubtful; see the notes after them.", "structure": {"cell": {"a": 8.717, "b": 8.92, "c": 7.634, "beta": 124.19}, "sites": [["Ag", "4b", 0, 0.2223, 0], ["Cd", "2a", 0.4851, 0, 0.4593], ["Sn", "2a", 0.0106, 0, 0.4704], ["Te", "2a", 0.6248, 0, 0.2001], ["Te", "4b", 0.1201, 0.2478, 0.7316], ["S", "2a", 0.1262, 0, 0.2415]], "relaxed_in": "r²SCAN+rVV10", "starting_structure": "a calculated one from the Open Quantum Materials Database"}, "values": {"has_imaginary_modes": false, "highest_frequency_cm-1": 309, "optical_frequencies_at_gamma_cm-1": [26, 26, 35, 51, 53, 55, 94, 104, 118, 128, 129, 130, 136, 139, 146, 151, 182, 184, 238, 248, 301], "frequencies_at_zone_boundary_cm-1": {"q = (0, 0, 1/2)": [17, 23, 25, 32, 36, 42, 45, 46, 72, 83, 109, 112, 128, 129, 130, 138, 139, 146, 154, 184, 188, 239, 251, 306], "q = (1, 0, 1/2)": [18, 26, 26, 31, 32, 35, 44, 48, 90, 97, 100, 102, 125, 129, 131, 139, 141, 144, 156, 185, 186, 239, 249, 306], "q = (1, 0, 0) ≡ (0, 1, 0)": [19, 24, 28, 28, 33, 37, 46, 50, 91, 93, 96, 104, 124, 130, 132, 138, 142, 146, 157, 184, 185, 239, 248, 303], "q = (1/2, 1/2, 1/2)": [23, 29, 31, 33, 45, 46, 54, 56, 80, 86, 96, 108, 124, 127, 134, 136, 139, 146, 154, 180, 188, 242, 250, 309], "q = (1/2, 1/2, 0)": [24, 28, 32, 35, 41, 51, 53, 56, 81, 84, 94, 106, 127, 131, 134, 136, 138, 145, 153, 182, 187, 240, 252, 305]}, "dispersion_cm-1": {"(ζ, 0, 0)": {"ζ = 0": [0, 0, 0, 26, 26, 35, 51, 53, 55, 94, 105, 118, 128, 129, 130, 136, 139, 145, 151, 182, 184, 238, 247, 301], "ζ = 1/4*": [12, 17, 27, 30, 33, 39, 48, 51, 56, 93, 105, 113, 128, 129, 133, 135, 140, 146, 151, 184, 184, 239, 249, 303], "ζ = 1/2*": [21, 23, 28, 33, 37, 45, 49, 56, 70, 90, 103, 104, 131, 132, 133, 135, 140, 144, 155, 184, 185, 241, 252, 305], "ζ = 3/4*": [21, 26, 28, 30, 37, 42, 48, 49, 89, 92, 97, 102, 127, 131, 132, 138, 140, 145, 157, 185, 185, 240, 250, 304], "ζ = 1": [19, 24, 28, 28, 33, 37, 46, 50, 91, 93, 96, 104, 124, 130, 132, 138, 142, 146, 157, 184, 185, 239, 248, 303]}, "(0, ζ, 0)": {"ζ = 0": [0, 0, 0, 26, 26, 35, 51, 53, 55, 94, 105, 118, 128, 129, 130, 136, 139, 145, 151, 182, 184, 238, 247, 301], "ζ = 1/4*": [9, 17, 23, 27, 33, 37, 50, 54, 55, 95, 102, 116, 127, 128, 131, 137, 140, 145, 152, 182, 185, 237, 248, 302], "ζ = 1/2*": [16, 26, 28, 32, 37, 45, 50, 54, 59, 95, 98, 113, 125, 128, 132, 138, 140, 145, 153, 182, 186, 238, 248, 302], "ζ = 3/4*": [19, 26, 31, 33, 35, 38, 45, 52, 80, 93, 97, 110, 124, 129, 133, 138, 141, 146, 155, 183, 186, 238, 248, 303], "ζ = 1": [19, 24, 28, 28, 33, 37, 46, 50, 91, 93, 96, 104, 124, 130, 132, 138, 142, 146, 157, 184, 185, 239, 248, 303]}, "(0, 0, ζ)": {"ζ = 0": [0, 0, 0, 26, 26, 35, 51, 53, 55, 94, 105, 118, 128, 129, 130, 136, 139, 145, 151, 182, 184, 238, 247, 301], "ζ = 1/8*": [10, 10, 21, 26, 27, 34, 50, 52, 54, 94, 105, 118, 127, 128, 130, 136, 139, 145, 152, 183, 185, 238, 248, 302], "ζ = 1/4*": [18, 18, 24, 28, 33, 41, 47, 50, 53, 92, 107, 117, 126, 129, 130, 137, 139, 145, 153, 183, 186, 238, 249, 304], "ζ = 3/8*": [19, 22, 24, 31, 34, 44, 45, 47, 63, 88, 109, 113, 127, 129, 130, 138, 139, 146, 154, 184, 188, 239, 250, 306], "ζ = 1/2": [17, 23, 25, 32, 36, 42, 45, 46, 72, 83, 109, 112, 128, 129, 130, 138, 139, 146, 154, 184, 188, 239, 251, 306]}}, "density_of_states": {"bin_width_cm-1": 20, "percent_of_modes": [2, 19, 13, 2, 8, 6, 20, 10, 0, 8, 0, 2, 6, 0, 0, 4]}, "mean_frequency_cm-1": 116, "mean_frequency_by_element_cm-1": {"Ag": 76, "Cd": 90, "Sn": 130, "Te": 106, "S": 239}, "debye_temperature_of_the_mean_frequency_K": 223, "widest_gap_cm-1": 49, "branch_groups": [{"branches": 19, "range_cm-1": [0, 157], "kinetic_energy_percent": {"Te": 43, "Ag": 31, "Cd": 15}}, {"branches": 2, "range_cm-1": [180, 188], "kinetic_energy_percent": {"Sn": 56, "Te": 42}}, {"branches": 2, "range_cm-1": [237, 252], "kinetic_energy_percent": {"S": 88}}, {"branches": 1, "range_cm-1": [301, 309], "kinetic_energy_percent": {"S": 83, "Sn": 16}}], "zero_point_energy_meV_per_atom": 21.6, "vibrational_free_energy_meV_per_atom": {"50 K": 19, "100 K": 11, "200 K": -20, "298 K": -63, "600 K": -237, "1000 K": -528}, "vibrational_entropy_J_per_K_mol_atoms": {"50 K": 10.7, "100 K": 21.9, "200 K": 36.7, "298 K": 46.2, "600 K": 63.3, "1000 K": 75.9}, "isochoric_heat_capacity_J_per_K_mol_atoms": {"50 K": 12.6, "100 K": 19.2, "200 K": 23.1, "298 K": 24.1, "600 K": 24.7, "1000 K": 24.9}, "isochoric_specific_heat_at_298_K_J_per_g_K": 0.223, "mean_on_site_force_constant_N_per_m": {"Ag": 52, "Cd": 71, "Sn": 157, "Te": 105, "S": 118}, "rms_displacement_along_one_axis_at_298_K_Å": {"Ag": 0.206, "Cd": 0.162, "Sn": 0.126, "Te": 0.149, "S": 0.141}, "rms_displacement_along_one_axis_at_0_K_Å": {"Ag": 0.057, "Cd": 0.05, "Sn": 0.042, "Te": 0.044, "S": 0.056}, "rms_displacement_by_axis_at_298_K_Å": {"Ag": {"a": 0.211, "b": 0.196, "c": 0.213}, "Cd": {"a": 0.159, "b": 0.154, "c": 0.173}, "Sn": {"a": 0.129, "b": 0.122, "c": 0.129}, "Te": {"a": 0.164, "b": 0.141, "c": 0.152}, "S": {"a": 0.13, "b": 0.151, "c": 0.132}}}, "ground_state": {"method": "r²SCAN+rVV10", "program": "dft", "energy_above_hull_meV_per_atom": 53, "magnetic_order": "none"}, "notes_on_the_results": {"notes": ["With so small a gap the electrons are smeared by 0.15 eV, as a metal's are, which can put some of them across it.", "The zone's boundary is listed only where a wave doubles the cell. The softest mode there has 68% of its kinetic energy on Ag and 30% on Te. Ag moves furthest."]}, "run_times": {"this_property": ["r²SCAN+rVV10 single point, 164 runs: from 26 s (8 atoms, 480 k-points) to 3.2 min (16 atoms, 480 k-points) on 16 vCPUs (AMD EPYC), summing to 4.2 h.", "phonopy, phonon spectrum and thermal properties from given force constants (8 atoms): 1 s on 4 vCPUs (Intel Xeon).", "phonopy, phonon density of states from given force constants (8 atoms): 1 s on 4 vCPUs (Intel Xeon).", "phonopy, phonon dispersion from given force constants (8 atoms): 1 s on 4 vCPUs (Intel Xeon).", "Together these used 66 vCPU-hours."]}}